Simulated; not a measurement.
{"material": "Zn(0001) on Al-ended AlB₂(0001) (aluminium diboride structure)", "family": "metal films on borides", "design": {"metal": "Zn(0001)", "substrate": "AlB2(0001):Al"}, "interface": "Zn(0001) on Al-ended AlB₂(0001) (aluminium diboride structure)", "metal_structure": "hcp", "model": "A clean film on a clean face, at 0 K. It is strained to a common cell with at least six of its atoms to a layer, and never to a smaller one or a multiple of that, even where the two lattices match, so it usually meets the face at many different sites. The work of adhesion is the work to part them, or twice the metal's surface energy if that is less. The contact angle follows from it by the Young–Dupré equation.", "method": "r²SCAN+rVV10 with PAW at 450 eV, in the DFT code. The learned potential PET-MAD searched for the face's reconstruction and the film's placing, and DFT relaxed the lowest that it found, with the ceramic's lower half held and the film's outer layers rigid. There is no dipole correction. Each material's crystal and surface energy, and an insulator's band edges, were calculated once beforehand, and aren't among this design's timed runs.", "check_against_measurements": {"summary": "The work of adhesion was compared with published wetting, mostly read at second hand (Samsonov 1973, Passerone 2006 and 2007, and others). Nearly all is of liquid drops, whose works were divided by 0.78, the median ratio of the liquids' measured tensions to the calculated surface energies. On 18 pairs, changes were 1.21 J/m² off, against 1.36 for predicting none. All 18 were calculated to wet fully, though 13 were measured at over 90°, perhaps on oxidised faces. Each value is then twice the metal's surface energy, whatever the substrate. With one disputed pair, Cu on TiB₂, the method is no better than predicting no change. The height is unchecked. Those pairs are all on TiB₂, ZrB₂ and HfB₂, so the other borides are unchecked, as are films of Sb, Bi and compounds.", "properties": {"work of adhesion": {"bar": "missed, with an error in a change of 1.21 J/m² where at most 0.45 was allowed, and 55% of signs right where 80% were needed", "least_change_taken_as_resolved": "1.3 J/m²"}}}, "warnings": ["This face's ending names its highest atoms, or an ionic crystal's highest cation, which needn't make up its whole outer plane."], "work_of_adhesion_J_per_m2": 1.15, "work_to_part_J_per_m2": 1.19, "work_to_part_before_sides_relax_J_per_m2": 1.29, "work_to_part_by_PET_MAD_J_per_m2": 1.31, "given_back_as_sides_relax_J_per_m2": {"film": 0.04, "ceramic": 0.06}, "contact_angle_degrees": 0, "metal_surface_energy_J_per_m2": 0.58, "ceramic_surface_energy_mean_of_both_faces_J_per_m2": 1.58, "first_layer_above_highest_ceramic_atom_angstrom": 2.31, "first_layer_to_nearest_ceramic_atom": {"Zn–B": {"least_angstrom": 3.87, "mean_angstrom": 4.08, "film_atoms": 9, "film_atoms_near_the_least": 8, "near_means_within_angstrom": 0.35}, "Zn–Al": {"least_angstrom": 2.53, "mean_angstrom": 2.61, "film_atoms": 9, "film_atoms_near_the_least": 9, "near_means_within_angstrom": 0.35}}, "in_the_top_angstrom_of_a_cell_of_the_bare_face": "1 Al", "area_angstrom2": 54.3, "film_principal_strains": [0.0086, 0.0086], "angle_as_laid_between_film_shortest_in_plane_bond_and_face_shortest_repeat_degrees": 19.1, "k_mesh": [4, 4, 1], "crystals": ["AlB₂ is indexed in P6/mmm, with a = 2.994 Å, c = 3.259 Å, as DFT relaxed it. It started from the Materials Project's entry mp-944, which PET-MAD relaxed first."], "structure_relaxed_by_PET_MAD": {"cell_angstrom": [[-7.484, 2.592, 0.0], [1.497, -7.777, 0.0], [0.0, 0.0, 28.475]], "elements": ["B", "B", "B", "B", "B", "B", "B", "B", "B", "B", "B", "B", "B", "B", "Al", "Al", "Al", "Al", "Al", "Al", "Al", "B", "B", "B", "B", "B", "B", "B", "B", "B", "B", "B", "B", "B", "B", "Al", "Al", "Al", "Al", "Al", "Al", "Al", "B", "B", "B", "B", "B", "B", "B", "B", "B", "B", "B", "B", "B", "B", "Al", "Al", "Al", "Al", "Al", "Al", "Al", "Zn", "Zn", "Zn", "Zn", "Zn", "Zn", "Zn", "Zn", "Zn", "Zn", "Zn", "Zn", "Zn", "Zn", "Zn", "Zn", "Zn", "Zn", "Zn", "Zn", "Zn", "Zn", "Zn", "Zn", "Zn", "Zn", "Zn", "Zn", "Zn", "Zn", "Zn", "Zn", "Zn", "Zn", "Zn", "Zn"], "positions_angstrom": [[-1.488, -4.324, 5.5], [-2.985, -1.732, 5.5], [-4.482, 0.861, 5.5], [-5.979, -1.732, 5.5], [0.008, -1.732, 5.5], [0.008, -6.916, 5.5], [-4.482, -4.324, 5.5], [-2.985, -3.46, 5.5], [-4.482, -0.868, 5.5], [-5.979, 1.725, 5.5], [0.008, -3.46, 5.5], [-1.489, -0.868, 5.5], [-1.489, -6.052, 5.5], [-5.979, -3.46, 5.5], [-2.985, -5.187, 6.964], [-4.482, -2.595, 6.964], [-5.978, -0.002, 6.964], [0.009, -5.187, 6.964], [-1.488, -2.595, 6.964], [-2.985, -0.002, 6.964], [-5.978, -5.187, 6.964], [-1.497, -4.321, 8.723], [-2.994, -1.728, 8.723], [-4.49, 0.864, 8.723], [-5.987, -1.728, 8.723], [0.0, -1.728, 8.723], [0.0, -6.913, 8.723], [-4.49, -4.321, 8.723], [-2.994, -3.457, 8.723], [-4.49, -0.864, 8.723], [-5.987, 1.728, 8.723], [-0.0, -3.457, 8.723], [-1.497, -0.864, 8.723], [-1.497, -6.049, 8.723], [-5.987, -3.457, 8.723], [-3.001, -5.186, 10.322], [-4.496, -2.593, 10.326], [-5.994, -0.002, 10.325], [-0.007, -5.186, 10.324], [-1.504, -2.592, 10.326], [-3.0, -0.002, 10.326], [-0.008, -0.001, 10.324], [-1.5, -4.324, 11.974], [-2.997, -1.736, 11.978], [-4.492, 0.862, 11.967], [-5.992, -1.736, 11.977], [0.001, -1.735, 11.974], [-0.0, -6.921, 11.969], [-4.495, -4.327, 11.943], [-2.996, -3.466, 11.972], [-4.496, -0.868, 11.976], [-5.993, 1.724, 11.97], [-0.006, -3.462, 11.946], [-1.499, -0.871, 11.973], [-1.496, -6.054, 11.962], [-5.988, -3.459, 11.973], [-3.033, -5.206, 13.55], [-4.446, -2.639, 13.571], [-6.009, -0.053, 13.563], [-0.046, -5.176, 13.563], [-1.447, -2.565, 13.576], [-3.022, 0.012, 13.568], [-5.994, -5.138, 13.566], [-6.389, -6.235, 15.908], [-7.37, -1.0, 15.704], [-3.839, -7.033, 15.943], [-6.853, -3.644, 15.88], [-4.894, -1.842, 15.989], [-8.857, -5.35, 16.113], [-4.385, -4.47, 15.714], [-9.915, -0.157, 15.964], [-9.322, -2.756, 15.874], [-8.356, 0.123, 18.243], [-7.875, -2.448, 18.233], [-5.896, -0.738, 18.259], [-7.358, -5.046, 18.287], [-5.383, -3.341, 18.21], [-10.87, 0.979, 18.307], [-4.88, -5.908, 18.197], [-10.377, -1.6, 18.211], [-9.881, -4.168, 18.288], [-6.373, -6.205, 20.605], [-7.371, -1.02, 20.605], [-3.879, -7.069, 20.605], [-6.872, -3.612, 20.605], [-4.876, -1.884, 20.605], [-8.868, -5.341, 20.605], [-4.378, -4.477, 20.605], [-9.866, -0.156, 20.605], [-9.367, -2.748, 20.605], [-8.369, 0.132, 22.975], [-7.87, -2.46, 22.975], [-5.874, -0.732, 22.975], [-7.371, -5.053, 22.975], [-5.375, -3.324, 22.975], [-10.864, 0.996, 22.975], [-4.876, -5.917, 22.975], [-10.364, -1.596, 22.975], [-9.866, -4.188, 22.975]]}, "structure_relaxed_by_DFT": {"cell_angstrom": [[-7.484, 2.592, 0.0], [1.497, -7.777, 0.0], [0.0, 0.0, 28.475]], "elements": ["B", "B", "B", "B", "B", "B", "B", "B", "B", "B", "B", "B", "B", "B", "Al", "Al", "Al", "Al", "Al", "Al", "Al", "B", "B", "B", "B", "B", "B", "B", "B", "B", "B", "B", "B", "B", "B", "Al", "Al", "Al", "Al", "Al", "Al", "Al", "B", "B", "B", "B", "B", "B", "B", "B", "B", "B", "B", "B", "B", "B", "Al", "Al", "Al", "Al", "Al", "Al", "Al", "Zn", "Zn", "Zn", "Zn", "Zn", "Zn", "Zn", "Zn", "Zn", "Zn", "Zn", "Zn", "Zn", "Zn", "Zn", "Zn", "Zn", "Zn", "Zn", "Zn", "Zn", "Zn", "Zn", "Zn", "Zn", "Zn", "Zn", "Zn", "Zn", "Zn", "Zn", "Zn", "Zn", "Zn", "Zn", "Zn"], "positions_angstrom": [[-1.488, -4.324, 5.5], [-2.985, -1.732, 5.5], [-4.482, 0.861, 5.5], [-5.979, -1.732, 5.5], [0.008, -1.732, 5.5], [0.008, -6.916, 5.5], [-4.482, -4.324, 5.5], [-2.985, -3.46, 5.5], [-4.482, -0.868, 5.5], [-5.979, 1.725, 5.5], [0.008, -3.46, 5.5], [-1.489, -0.868, 5.5], [-1.489, -6.052, 5.5], [-5.979, -3.46, 5.5], [-2.985, -5.187, 6.964], [-4.482, -2.595, 6.964], [-5.978, -0.002, 6.964], [0.009, -5.187, 6.964], [-1.488, -2.595, 6.964], [-2.985, -0.002, 6.964], [-5.978, -5.187, 6.964], [-1.497, -4.321, 8.723], [-2.994, -1.728, 8.723], [-4.49, 0.864, 8.723], [-5.987, -1.728, 8.723], [0.0, -1.728, 8.723], [0.0, -6.913, 8.723], [-4.49, -4.321, 8.723], [-2.994, -3.457, 8.723], [-4.49, -0.864, 8.723], [-5.987, 1.728, 8.723], [0.0, -3.457, 8.723], [-1.497, -0.864, 8.723], [-1.497, -6.049, 8.723], [-5.987, -3.457, 8.723], [-2.993, -5.186, 10.313], [-4.489, -2.594, 10.32], [-5.986, -0.003, 10.316], [0.002, -5.185, 10.315], [-1.496, -2.595, 10.319], [-2.991, -0.003, 10.318], [0.002, -0.001, 10.317], [-1.488, -4.324, 11.99], [-2.989, -1.735, 11.993], [-4.478, 0.863, 11.983], [-5.982, -1.733, 11.992], [0.011, -1.738, 11.99], [0.009, -6.923, 11.989], [-4.486, -4.325, 11.966], [-2.988, -3.469, 11.99], [-4.485, -0.866, 11.99], [-5.986, 1.725, 11.991], [0.004, -3.461, 11.967], [-1.492, -0.871, 11.992], [-1.485, -6.056, 11.98], [-5.975, -3.457, 11.995], [-3.03, -5.222, 13.63], [-4.401, -2.651, 13.65], [-5.989, -0.082, 13.638], [-0.05, -5.17, 13.642], [-1.412, -2.557, 13.653], [-3.009, 0.012, 13.624], [-5.978, -5.126, 13.642], [-6.402, -6.236, 15.964], [-7.383, -0.994, 15.832], [-3.845, -7.01, 15.989], [-6.86, -3.647, 15.947], [-4.915, -1.823, 16.032], [-8.867, -5.344, 16.148], [-4.396, -4.461, 15.829], [-9.938, -0.151, 16.001], [-9.322, -2.75, 15.939], [-8.366, 0.13, 18.278], [-7.876, -2.444, 18.258], [-5.895, -0.727, 18.292], [-7.361, -5.044, 18.318], [-5.385, -3.329, 18.261], [-10.875, 0.986, 18.329], [-4.882, -5.906, 18.247], [-10.376, -1.593, 18.254], [-9.882, -4.166, 18.314], [-6.378, -6.2, 20.598], [-7.376, -1.015, 20.598], [-3.884, -7.064, 20.598], [-6.877, -3.608, 20.598], [-4.881, -1.879, 20.598], [-8.873, -5.336, 20.598], [-4.382, -4.472, 20.598], [-9.871, -0.151, 20.598], [-9.372, -2.743, 20.598], [-8.374, 0.137, 22.968], [-7.875, -2.455, 22.968], [-5.879, -0.727, 22.968], [-7.376, -5.048, 22.968], [-5.38, -3.319, 22.968], [-10.868, 1.001, 22.968], [-4.881, -5.912, 22.968], [-10.37, -1.591, 22.968], [-9.871, -4.184, 22.968]]}, "work_of_adhesion_is_capped": "The calculated work to part is larger than the metal's own work of cohesion, so the work of adhesion is the latter. The work to part is the interface's, and a margin of under about 0.1 J/m² doesn't settle which would break first.", "run_times": ["search of a film's placings with PET-MAD (99 atoms): 39 s on 16 vCPUs (AMD EPYC).", "r²SCAN+rVV10 relaxation of a slab, 5 runs (36 to 99 atoms): 40 to 172 s each on 16 vCPUs (AMD EPYC, Intel Xeon)."]}